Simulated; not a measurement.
{"formula": "CuAg8In2", "space_group": "C2/m", "property": "relaxed structure and formation energy", "method": {"name": "r²SCAN", "program": "dft", "known_error": "On alloys and other crystals with few anions or none in our tests, it missed measured formation enthalpies by 0.05 eV per atom and volumes by 1.5% on average. Its competing phases and elements may have used any of our builds. Put on one zero, their energies agreed within 0.13 meV per atom in nine of ten, but about one magnetic run in fifty ended in another state."}, "notes": ["A learned potential took the relaxation's first steps, and DFT finished it. No distortion of lower symmetry was looked for, except any that an order of spins or orbitals brings, so the crystal may be unstable against one.", "The hull is built from a list of measured and predicted phases of these elements, in the same method. Most of those were relaxed by a learned potential and then loosely by DFT, which in a few left the potential's cell as it was.", "In our tests the cohesive energies of 22 transition metals missed by 0.4 eV per atom on average, and a compound carries its elements' errors in proportion.", "The states at the Fermi level are averaged over about 0.1 eV.", "A label such as Ag1 counts that element's sites, in the structure's order.", "The formation energy is relative to fcc Cu, fcc Ag and tetragonal In.", "Our list of phases has no other structure of this formula, so none was compared."], "structure": {"cell": {"a": 14.755, "b": 4.174, "c": 6.603, "beta": 107.1}, "sites": [["Cu", "2a", 0, 0, 0], ["Ag", "4i", 0.0872, 0, 0.4403], ["Ag", "4i", 0.1738, 0, 0.912], ["Ag", "4i", 0.3691, 0, 0.8261], ["Ag", "4i", 0.4577, 0, 0.2687], ["In", "4i", 0.2774, 0, 0.3509]], "relaxed_in": "r²SCAN", "before_relaxation": {"source": "a calculated one from the Alexandria database", "space_group": "C2/m", "cell": {"a": 14.687, "b": 4.337, "c": 6.731, "beta": 108.93}, "sites": [["Cu", "2a", 0, 0, 0], ["Ag", "4i", 0.0872, 0, 0.4379], ["Ag", "4i", 0.1745, 0, 0.9087], ["Ag", "4i", 0.3685, 0, 0.8277], ["Ag", "4i", 0.4573, 0, 0.2704], ["In", "4i", 0.2764, 0, 0.3536]]}}, "values": {"formation_energy_eV_per_atom": 0.014, "energy_above_hull_meV_per_atom": 56, "cohesive_energy_eV_per_atom": 2.86, "band_gap_eV": 0.0, "states_at_fermi_level_per_eV_per_atom": 0.27, "unenhanced_sommerfeld_coefficient_mJ_per_K2_per_mol_of_atoms": 0.64, "density_g_per_cm3": 9.88, "volume_Å3_per_atom": 17.66, "magnetic_order": "none", "dimensions_of_bonding": 3, "is_polar": false, "nearest_neighbours_Å": {"Cu–Ag": 2.79, "Ag–Ag": 2.8, "Ag–In": 2.85}, "neighbours": {"Cu": "12 Ag at 2.79 to 2.92 Å [cuboctahedron]", "Ag1": "1 Cu at 2.81 Å, 8 Ag at 2.83 to 3.04 Å and 3 In (2 at 2.94 and 1 at 3.03 Å) [cuboctahedron]", "Ag2": "1 Cu at 2.79 Å, 3 In (1 at 2.85 and 2 at 2.94 Å) and 8 Ag at 2.86 to 3.10 Å [cuboctahedron]", "Ag3": "7 Ag at 2.80 to 3.10 Å, 2 Cu at 2.85 Å and 3 In (2 at 2.98 and 1 at 3.03 Å) [cuboctahedron]", "Ag4": "9 Ag at 2.80 to 3.04 Å, 1 In at 2.87 Å and 2 Cu at 2.92 Å [cuboctahedron]", "In": "10 Ag at 2.85 to 3.03 Å and 2 In at 3.13 Å [cuboctahedron]"}, "lowest_mixture_of_other_formulas": [{"formula": "Ag5In", "space_group": "C2/m", "share_of_atoms": 0.545, "formation_energy_eV_per_atom": -0.04, "structure_is_from": "Alexandria"}, {"formula": "Ag3In", "space_group": "Pmmn", "share_of_atoms": 0.364, "formation_energy_eV_per_atom": -0.054, "structure_is_by_analogy": true}, {"formula": "Cu", "share_of_atoms": 0.091}], "energy_above_that_mixture_meV_per_atom": 56}, "notes_on_the_results": {"notes": ["No lower state came from starting with parallel spins."]}, "run_times": {"relaxation_and_ground_state": ["The learned potential PET-MAD, first guess at the structure, which DFT may not use (11 atoms): 9 s on 4 vCPUs (AMD EPYC).", "r²SCAN single point, 2 runs (11 atoms): 28 s (200 k-points, light settings) and 31 s (60 k-points, spin-polarised) on 4 vCPUs (Intel Xeon).", "r²SCAN single point, 3 runs (11 atoms): from 6 s to 14 s (both of those: 200 k-points, spin-polarised, light settings) on 16 vCPUs, summing to 28 s.", "r²SCAN relaxation, 2 runs (11 atoms): 16 s (450 k-points, 5 steps) and 20 s (200 k-points, 7 steps) on 16 vCPUs.", "r²SCAN single point with band energies (11 atoms, 240 k-points, bands at 366 k-points): 28 s on 16 vCPUs (Intel Xeon).", "Together these used 29 vCPU-minutes."]}}